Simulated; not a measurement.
{"material": "amorphous Ga₅₂Ge₂₈W₂₀ oxide", "nominal_atomic_percent": {"Ga": 17.69, "Ge": 9.52, "O": 65.99, "W": 6.8}, "how_its_cells_were_made": "The learned potential PET-MAD-S 1.6 cooled 6 melts of about 102 atoms (starting temperature 3200 to 3800 K) at 70 to 83 K/ps, with its pressure corrected to DFT's, to 45% of their starting temperature, and then to 300 K in a few ps. VASP, in r²SCAN+rVV10 without spin, then relaxed each glass's atoms and volume at 0 K. Springs kept the hot anions from pairing. So fast a quench leaves more disorder than a real glass has, and the composition may really crystallise or unmix.", "cell": "Number 2 of 6. One cell's values scatter about the glass's.", "atoms_in_the_cell": {"Ga": 18, "Ge": 9, "O": 66, "W": 7}, "structure": {"method": "A learned potential's quench, last relaxed in r²SCAN+rVV10 by our DFT code.", "cubic_cell_side_angstrom": 11.3, "positions_angstrom": {"Ga": [[7.42, 6.88, 4.13], [4.05, 9.15, 7.21], [0.94, 9.58, 2.95], [6.18, 0.77, 2.05], [3.4, 3.23, 5.36], [11.07, 1.42, 2.67], [11.13, 4.9, 1.54], [3.82, 2.09, 2.58], [5.33, 5.04, 9.92], [8.85, 5.38, 6.51], [0.46, 8.71, 8.31], [6.83, 8.9, 1.99], [9.82, 2.01, 0.11], [6.3, 4.16, 3.05], [10.11, 8.69, 10.72], [7.91, 6.01, 0.78], [9.32, 10.06, 7.85], [4.41, 1.79, 10.85]], "Ge": [[8.21, 6.6, 9.34], [7.17, 3.06, 0.07], [9.29, 10.59, 1.75], [1.28, 10.12, 6.01], [7.18, 8.1, 6.97], [1.64, 8.07, 0.67], [9.94, 7.45, 2.69], [1.57, 1.74, 6.98], [0.19, 0.25, 9.38]], "O": [[2.76, 7.93, 10.46], [1.26, 0.52, 5.74], [1.06, 4.58, 0.15], [6.85, 11.26, 5.42], [0.37, 4.92, 3.26], [8.68, 3.08, 10.52], [2.64, 6.77, 1.5], [0.17, 7.54, 11.23], [8.74, 7.31, 10.86], [6.36, 9.48, 0.13], [10.78, 10.76, 2.89], [10.0, 0.31, 8.5], [5.7, 2.45, 2.93], [9.22, 7.24, 4.21], [4.98, 6.32, 11.27], [7.96, 3.75, 6.56], [5.51, 3.33, 10.65], [0.42, 3.0, 6.55], [8.35, 9.27, 6.56], [4.82, 5.38, 2.8], [7.58, 10.42, 8.94], [1.08, 6.9, 8.43], [4.41, 1.01, 1.2], [7.41, 5.07, 4.06], [8.97, 8.74, 1.93], [1.93, 9.59, 1.41], [9.23, 5.8, 8.24], [10.43, 5.15, 5.66], [3.38, 5.14, 9.55], [7.52, 10.69, 2.23], [9.64, 5.98, 1.66], [4.2, 10.46, 5.84], [6.64, 8.64, 3.96], [7.48, 6.6, 6.09], [3.14, 2.48, 6.99], [2.07, 4.53, 5.19], [3.85, 7.28, 7.86], [7.26, 4.27, 1.37], [9.91, 8.55, 8.87], [5.2, 10.95, 3.28], [10.9, 3.07, 1.3], [5.64, 8.6, 6.3], [6.97, 7.66, 8.66], [4.8, 8.39, 2.06], [6.0, 2.06, 7.58], [0.66, 9.89, 9.78], [9.71, 10.36, 0.06], [4.84, 9.45, 8.87], [2.69, 2.27, 10.46], [5.16, 3.82, 5.42], [7.21, 5.43, 10.32], [2.21, 9.33, 7.33], [0.31, 7.85, 2.59], [11.01, 2.5, 4.12], [2.99, 3.44, 1.51], [9.46, 1.12, 1.71], [6.87, 6.99, 1.93], [5.33, 0.57, 9.88], [2.95, 2.06, 4.09], [5.74, 4.85, 8.12], [7.05, 1.42, 0.56], [0.1, 1.53, 10.62], [1.54, 0.83, 8.45], [11.08, 9.56, 6.79], [1.74, 9.38, 4.53], [1.39, 1.44, 1.73]], "W": [[5.7, 10.17, 4.83], [6.21, 3.6, 6.91], [0.34, 4.04, 4.91], [4.47, 6.71, 1.64], [6.09, 10.26, 9.84], [2.73, 6.74, 9.1], [1.61, 2.83, 0.51]]}}, "density": {"method": "The volume that VASP's r²SCAN+rVV10 gave after the learned potential's quench.", "known_error": "It was 4% from the measured density (root mean square) in 45 oxide glasses and dense films.", "g_per_cm3": 4.89}, "thermal_conductivity": {"method": "Calculated by the harmonic theory of Allen and Feldman, in r²SCAN+rVV10 without spin, by our plane-wave PAW DFT code. That relaxed the cell's atoms again at its volume, to 0.003 eV/Å, and found its force constants by perturbation theory, at 500 eV and Γ. They were interpolated to 4×4×4 wavevectors, with the long-ranged forces of the Born charges. A mode's diffusivity sums its couplings to the others by the heat flux, and we gave that sum's delta function a Gaussian's standard deviation of 1.1 meV, which is four spacings of the lower half of the modes. The modes have Bose–Einstein statistics, and the structure is frozen at every temperature. Anharmonicity, the long free paths of sound waves, any electrons' heat and a film's interfaces are left out.", "known_error": "It usually reads low, and it failed its check on films. For about 55 bulk oxide glasses at room temperature, it gave a median 0.8 of the measured value, and 0.65 to 1.1 for eight in ten. About a quarter of those were measured as diffusivities, which we multiplied by our own heat capacities. For 19 oxide and nitride films the median was 0.8 too, but that range was 0.5 to 1.6, and it predicted the changes between one laboratory's films no better than assuming none. In–Zn and In–Ga–Zn oxides read 0.45 to 0.75, and no oxide of Hf or Zr could be checked. Other temperatures are nearly unchecked, and the cold values can be much lower still, as Si₃N₄'s was at 100 K.", "cautions": ["Some of these results are doubtful; see the notes after them."], "at_300_k_w_per_m_k": 0.547, "along_x_y_and_z_at_300_k_w_per_m_k": [0.566, 0.509, 0.565], "by_temperature_w_per_m_k": {"100 K": 0.328, "150 K": 0.417, "200 K": 0.475, "250 K": 0.516, "300 K": 0.547, "400 K": 0.587, "500 K": 0.61, "600 K": 0.625}, "notes_on_the_results": {"cautions": ["In this cell, some interpolated modes away from Γ are imaginary, and are left out."]}}, "dielectric_response": {"method": "Perturbation theory in r²SCAN+rVV10 by our DFT code, on a shifted 2×2×2 mesh, with the ions' part from the harmonic modes at Γ. One soft mode can dominate that part in a cell.", "known_error": "These weren't themselves checked against measurements. In 356 oxide cells both constants were a median 2% above those of a method in VASP, whose static constant erred by about 25% against measured oxides. That one was 1.6 to 1.8 times too high for five of nine films with much La or Zr, and only 0.4 to 0.6 of the four highest measured constants, those of Nb₂O₅, SrTa₂O₆, LaLuO₃ and a bismuth borate.", "electronic_dielectric_constant": 3.12, "static_dielectric_constant": 10.4, "mean_born_charges_e": {"Ga": 3.04, "Ge": 3.36, "O": -1.76, "W": 4.44}}, "run_times": ["r²SCAN+rVV10 relaxation, perturbation theory with a field and Allen–Feldman sums in our DFT code (100 atoms): 640 s on 16 vCPUs (AMD EPYC)."]}